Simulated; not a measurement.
{"step": "SiCH3* + H* → CH4* + Si*", "face": "NiSi(010)", "about": "Part of a network of reactions for the thermal atomic layer deposition of NiSi on itself. The slab was cut from the crystal at rev-vdW-DF2's lattice (a = 5.156, b = 3.364, c = 5.600 Å), and is 6.7 Å thick, with its lowest 40% of atoms held and Ni and Si outermost. In rev-vdW-DF2 its surface energy is 16% above that of the lowest face that was tried, (111), at chemical potentials midway between those of the film's equilibria with its two neighbouring solids. In rev-vdW-DF2's tests of this slab with Cl, CO and an adatom, a finer k-mesh than the energies' moved an energy of adsorption by up to 0.01 eV (0.9%), a wider cell (where the site was the same) by 0.05 eV (3.9%), and more held layers by 0.03 eV (2.3%), where the percentages are of those energies' mean size. Large adsorbates in the wide cell also shift the top atoms sideways, by up to 0.5 Å, which those tests don't cover. ", "method": "Plane-wave PAW DFT in our DFT code. rev-vdW-DF2 made the structures and vibrations, from starts that learned potentials proposed, and r²SCAN+rVV10, optB88-vdW and RPBE are single points on those structures. optB88-vdW is close kin to rev-vdW-DF2, so their agreement shows little, and RPBE has no dispersion, so it binds large fragments too weakly. A star marks what is adsorbed. Each fragment is alone in its cell on a clean face, where a film that grows is crowded and rough. Energies are electronic, with no zero-point energy unless they say so. The slab is Ni40Si40, with its lowest 32 atoms held, in a cell of 1.16 nm² by 22.5 Å, with a dipole correction. Its k-mesh is 2×2 shifted for structures and 3×3 shifted for energies, which are extrapolated from a Gaussian smearing of 0.2 eV. Each energy had a search for lower electronic states. rev-vdW-DF2's also tested for a magnet, and the other methods have spin only where it found one. Wavenumbers are with the slab held still, so by the reduced mass the stretch of a bond to one of its atoms is too low, by up to about half where that atom is much the lighter. Reactants and products are each at their lowest found, and apart, from runs that aren't among those timed here. Atoms count as bonded within 1.22 times the sum of their covalent radii plus 0.1 Å, and hollows of different stacking aren't told apart.", "search": "The learned potential PET-MAD began 18 scans and 40 guesses with the bonds half made, and refined the lowest, which it also tried at 24 other places. Another learned potential climbed from 32 copies of the lowest tops. DFT tried 2 of the lowest paths, and a lower one may exist. Moves between sites and conformers are taken to be faster than the step. One calculator jumped between all these structures, which is the likely cause of any warning on its trajectory's energy.", "known_errors": ["Against 15 barriers of small molecules on Ru, Rh, Ir and NiAl, derived from measurements (three are those of functionals that match molecular beams, one of them RPBE), the mean absolute error was 0.41 eV (46% of the mean size) in rev-vdW-DF2, 0.50 (55%) in r²SCAN+rVV10, 0.35 (39%) in optB88-vdW and 0.16 (18%) in RPBE. On average rev-vdW-DF2 put the 7 from the gas 0.56 eV (77%) too low, the 5 splittings on the surface 0.29 eV (31%) too low and the 3 recombinations 0.28 eV (22%) too high. In rev-vdW-DF2, 29 differences between them of over 0.2 eV (0.87 on average) were 58% off, and 86% had the right sign. So rev-vdW-DF2 missed our pass mark (0.2 eV and 25%, with differences under 50% off and 85% right in sign). RPBE met it. Trends between faces are barely tested. No measured case had a halogen, a precursor or a large ligand, or was on Mo or a silicide.", "A random 162 steps were searched again on PET-MAD alone, about three times as hard and from another seed. In rev-vdW-DF2 its top was over 0.1 eV lower (about 14% of a typical barrier) in 24, and that much higher in 11. Only 10 of the lower ones were converged saddles that lead to the products, and those were at most 0.5 eV lower.", "As a test of the program alone, VASP made r²SCAN+rVV10 single points on the same structures for 1099 steps of smaller fragments without spin. Its barriers differed from our DFT code's by a mean 0.004 eV (0.6% of their mean size), and by at most 0.03."], "outcome": "The top is a saddle that was converged on DFT's forces, with a negative curvature along its mode. DFT relaxations from its two sides gave the structures before and after it. Those could stop at 0.05 eV/Å, so either may be a shelf and no true minimum.", "top_above_the_reactants_eV": {"rev-vdW-DF2": 1.99, "r²SCAN+rVV10": 2.14, "optB88-vdW": 2.05, "RPBE": 2.0, "range": "0.15 eV, 7% of their mean size (0.15 eV without RPBE)"}, "reaction_energy_eV": {"rev-vdW-DF2": 0.57, "r²SCAN+rVV10": 0.74, "optB88-vdW": 0.59, "RPBE": 0.43, "range": "0.31 eV, 53% of their mean size (0.17 eV without RPBE)", "signs": "agree"}, "rates": {"about": "By transition-state theory, at kT/h over the highest in free energy of the top and the two sides, with no tunnelling, diffusion or count of equivalent paths. Where two fragments meet, a constant is per site, and is to be multiplied by both coverages. The adsorbate's atoms vibrate harmonically on a rigid slab, with imaginary modes and those under 50 cm⁻¹ raised to that, which understates the entropy of what is loosely bound.", "°C": [200, 300, 400], "forward": {"rev-vdW-DF2_zero_point_change_to_the_top_eV": -0.05, "rev-vdW-DF2_prefactor_over_the_top_at_300_°C_per_s": "7.2e+12", "log10_rate_constant_per_s": {"rev-vdW-DF2": [-7.8, -4.2, -1.6], "r²SCAN+rVV10": [-9.4, -5.5, -2.7], "optB88-vdW": [-8.5, -4.7, -2.1], "RPBE": [-7.9, -4.3, -1.7], "range": [1.6, 1.3, 1.1], "range_without_RPBE": [1.6, 1.3, 1.1]}}, "backward": {"rev-vdW-DF2_zero_point_change_to_the_top_eV": -0.11, "rev-vdW-DF2_prefactor_over_the_top_at_300_°C_per_s": "3.0e+10", "log10_rate_constant_per_s": {"rev-vdW-DF2": [-3.5, -1.1, 0.6], "r²SCAN+rVV10": [-3.3, -0.9, 0.7], "optB88-vdW": [-4.0, -1.5, 0.3], "RPBE": [-5.1, -2.4, -0.5], "range": [1.8, 1.5, 1.2], "range_without_RPBE": [0.7, 0.6, 0.4]}}}, "in_rev-vdW-DF2": {"apart": {"SiCH3*": "Si to 2 Ni and 2 Si", "H*": "H to 1 Si", "CH4*": "no bond to the slab", "Si*": "Si to 2 Ni and 3 Si"}, "along_the_path": {"before": {"eV_against_the_top_on_the_structures_mesh": -2.04, "parting_C1–Si5_Å": 1.89, "forming_C1–H6_Å": 3.65, "bonded": "Si to 2 Ni and 2 Si; H to 1 Si"}, "top": {"eV_against_the_top_on_the_structures_mesh": 0.0, "parting_C1–Si5_Å": 2.19, "forming_C1–H6_Å": 1.4, "bonded": "Si to 1 Ni and 2 Si"}, "after": {"eV_against_the_top_on_the_structures_mesh": -1.33, "parting_C1–Si5_Å": 4.11, "forming_C1–H6_Å": 1.1, "bonded": "Si to 1 Ni and 2 Si"}}, "at_the_top": {"bonds_to_the_slab_Å": {"Si5–Ni(s)": [2.27], "Si5–Si(s)": [2.34, 2.46]}, "own_bonds_Å": {"C1–H2": 1.09, "C1–H3": 1.1, "C1–H4": 1.1, "C1–Si5": 2.19, "C1–H6": 1.4, "Si5–H6": 1.71}, "bader_charge_e": 0.23, "bader_charges_e": {"C1": -0.37, "H2": 0.05, "H3": 0.06, "H4": 0.06, "Si5": 0.55, "H6": -0.12}, "work_function_eV": {"clean": 5.01, "with_it": 4.37}, "d_band_centre_of_the_bonded_atoms_when_clean_eV": -1.77, "largest_move_of_a_slab_atom_Å": 0.14, "wavenumbers_cm-1": "1220i 74 112 127 160 233 321 450 533 842 968 1153 1355 1391 1602 2916 2999 3076", "structure_Å": "C1 0.00 0.00 3.17; H2 -0.94 -0.20 3.69; H3 0.52 0.87 3.59; H4 0.68 -0.86 3.28; Si5 -0.63 1.09 1.38; H6 -0.07 -0.46 1.85; Si(s) 1.22 1.66 0.07; Si(s) -0.90 -0.98 0.07; Ni(s) -2.42 0.78 0.02"}}, "run_times": ["a search for a fragment's poses with the learned potential PET-MAD (85 atoms): 163 s on 16 vCPUs (Intel Xeon).", "a search for a step's saddles with the learned potential PET-MAD (86 atoms): 3,929 s on 16 vCPUs (Intel Xeon).", "rev-vdW-DF2 search for a saddle and its ends in our DFT code, with the learned potential PET-MAD choosing the steps (86 atoms): 847 s on 16 vCPUs (AMD EPYC).", "rev-vdW-DF2 relaxation of a slab in our DFT code (80 atoms): 40 s on 16 vCPUs (Intel Xeon).", "rev-vdW-DF2 single point on a slab in our DFT code, with a search for lower electronic states, 3 runs (80 to 86 atoms): 25 to 635 s each on 16 vCPUs (AMD EPYC, Intel Xeon).", "r²SCAN+rVV10 single point on a slab in our DFT code, with a search for lower electronic states, 2 runs (80 to 86 atoms): 167 to 243 s each on 16 vCPUs (Intel Xeon).", "optB88-vdW single point on a slab in our DFT code, with a search for lower electronic states, 2 runs (80 to 86 atoms): 48 to 213 s each on 16 vCPUs (Intel Xeon).", "RPBE single point on a slab in our DFT code, with a search for lower electronic states, 2 runs (80 to 86 atoms): 28 to 54 s each on 16 vCPUs (AMD EPYC).", "searches for saddles and their ends with a learned potential, and not DFT (86 atoms): 23 s on one shared H100.", "rev-vdW-DF2 force constants of an adsorbate by finite differences in our DFT code (86 atoms): 926 s on 16 vCPUs (Intel Xeon)."]}